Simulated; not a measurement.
{"formula": "BiIn2Te4", "space_group": "I4/m", "property": "refractive index and optical absorption", "method": {"name": "r²SCAN+rVV10 by independent particles, moved to HSE06's gap, without excitons, local fields, phonons or spin–orbit coupling", "program": "dft", "known_error": "In our test on PbTe, whose gap spin–orbit coupling nearly closes, this method falsely made it a solar cell of 28% efficiency."}, "notes": ["In a magnet one shift for all transitions is crude, and those within an ion's own shell, which colour many such crystals, are missing. With Bi, spin–orbit coupling could lower the edge by anything from almost nothing to about 1.2 eV, and no value from this spectrum is corrected for that. If p, d or f levels of Bi and Te form a band edge, spin–orbit coupling mixes them, which can brighten a weak or forbidden transition, though not one that parity forbids.", "Spin–orbit coupling, which is left out, may change the gap and this spectrum.", "The onsets share the error of HSE06's gap. We have no test on such magnets, and in our tests on 44 magnetic insulators of 3d metals HSE06 missed the measured gap by 0.7 eV on average.", "The remaining notes are on the crystal's structure and ground state.", "The ground state's two gaps alone don't show whether spin–orbit coupling has inverted the bands.", "Without spin–orbit coupling, the gap in r²SCAN+rVV10 of a compound of Pb, Bi or Po can be far wider than the real one, as it is in PbTe and Bi₂Te₃.", "With spin–orbit coupling a gap in r²SCAN+rVV10 is usually too narrow, unless the bands are inverted, so it needn't be nearer the real one than the gap without.", "r²SCAN+rVV10 can choose the wrong magnetic order, or give one to a crystal that really has none."], "caution": "Some of these results are doubtful; see the notes after them.", "structure": {"cell": {"a": 8.307, "c": 7.254}, "sites": [["Bi", "2a", 0, 0, 0], ["In", "4d", 0, 0.5, 0.25], ["Te", "8h", 0.1948, 0.327, 0]], "relaxed_in": "r²SCAN+rVV10", "starting_structure": "a calculated one from the Alexandria database"}, "values": {"refractive_index_at_long_wavelengths": 3.32, "electronic_permittivity": 11.1, "refractive_index_at_589_nm": 3.98, "refractive_index_at_589_nm_by_polarisation": {"across c": 4.16, "along c": 3.6}, "birefringence_at_long_wavelengths": 0.349, "birefringence_at_589_nm": 0.579, "abbe_number": null, "onset_of_direct_absorption_at_1_per_μm_eV": 1.38, "onset_above_band_gap_eV": 0.42, "onset_of_direct_absorption_at_10_per_μm_eV": 2.17, "direct_absorption_at_589_nm_per_μm": 7.9, "efficiency_of_an_ideal_solar_cell_0.5_μm_thick_by_direct_absorption_percent": 20.5}, "ground_state": {"method": "r²SCAN+rVV10", "program": "dft", "energy_above_hull_meV_per_atom": 78, "magnetic_order": "antiferromagnetic"}, "notes_on_the_results": {"notes": ["Spin–orbit coupling takes much of r²SCAN+rVV10's gap, so this spectrum, which lacks it, may be far from the real one.", "Every transition is moved up by 0.37 eV, which makes the least direct gap 1.28 eV, as in HSE06. The band gap in HSE06 is 0.95 eV, and without phonons nothing is absorbed between the two.", "The transition across r²SCAN+rVV10's least direct gap is forbidden or nearly so: its Kane energy 2|p|²/m is under 0.01 eV. The first transition at that point whose mean Kane energy is 1 eV or more lies 0.97 eV higher.", "The polarisations' onsets lie close together: their spread, from where one reaches 1 per μm to where all do, is 0.04 eV.", "Up to 8 eV, the mean ε₂, smoothed by 0.1 eV, has peaks of 3.2 at 1.6 eV, 23 at 3.5 eV and 8.5 at 5.9 eV.", "Light of 589 nm lies above the direct gap, so the index there is the real part of a complex one, which we haven't tested and which can change fast with the wavelength. The mean index rises by 0.7542 from 656 to 486 nm, for an Abbe number of 4.0, which doesn't count, since the crystal absorbs at or near those wavelengths.", "Sunlight (AM1.5G) offers 50.8 mA/cm² above the band gap of 0.95 eV, of which a film 500 nm thick on a mirror, with no reflection at its front, absorbs 34.0 by direct transitions. With only the radiative loss of a perfect absorber with that gap, a film's efficiency would be 20.5%. With so indirect a gap a real film also absorbs with a phonon's help, as silicon does, and could be far more efficient.", "The order of its spins splits polarisations that the given structure makes alike, so the spread of the onsets is unsure, and the birefringence may owe something to that order.", "The remaining notes are on the crystal's structure and ground state.", "The crystal lies 78 meV per atom above another structure of this formula, one built by analogy with a form of BiGa₂Se₄, in space group P4/nnc.", "A non-collinear magnetic order, of which none was calculated, is likely to be lower."]}, "run_times": {"this_property": ["HSE06 single point with band energies (14 atoms, 18 k-points, bands at 11 k-points, spin-polarised): 44 s on 32 vCPUs (AMD EPYC).", "r²SCAN+rVV10 single point with independent-particle optics (14 atoms, 108 k-points, 190 bands, k·p interpolation between the k-points, spin-polarised): 2.7 min on 16 vCPUs (AMD EPYC).", "r²SCAN+rVV10 single point with independent-particle optics (14 atoms, 108 k-points, 1 k-point for the optics, 24 empty bands, spin-polarised): 72 s on 16 vCPUs (AMD EPYC).", "Together these used 86 vCPU-minutes."]}}